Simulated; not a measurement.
{"film": "amorphous In–Ga–Zn oxide (In:Ga:Zn = 3:2:1)", "defect": "one added Cl", "series": "Added Cl atoms in amorphous In–Ga–Zn oxide (In:Ga:Zn = 3:2:1), from site to site", "method": "Plane-wave PAW DFT in our DFT code, at the one k-point (¼, ¼, ¼) and at the film's own fixed lattice. r²SCAN found the structures, with the middle of a smooth cutoff at 330 eV in the searches and then at 540 eV. HSE06, DD-PBE0 and HISS are single points at those structures, at 510 eV. DD-PBE0 has 1/ε∞ = 0.267 of exact exchange, by the film's calculated ε∞, and HISS is a double range-separated hybrid. An even number of electrons was relaxed without spin, and then tested for a lower magnetic state in r²SCAN, but not in the hybrids. \"HSE06, relaxed\" is no single point, but has each structure converged again in HSE06. At each charge DFT relaxed starting structures about the site. Where a first round of those gave a form of the wanted sort, with an even number of electrons, a learned potential proposed more. The lowest form of that sort was taken, which needn't be the lowest in the cell. Where hops were searched, it then settled, step by step, into any lower minimum that it reaches with its charge kept, either over less than 0.2 eV or, if that minimum is no hop away, by a way no higher than its lowest hop. The film wasn't annealed about it. Only the ion Cl⁻ was searched, between the film's atoms or in the place of an O that it pushes out. The first starts lay within about 3.5 Å of the chosen O, and were followed wherever they relaxed to. A formation energy has the Fermi level at the same method's conduction edge, counts Cl from ½Cl₂ at rest, and has Kumagai and Oba's correction for a charge's images. The edges are from a 2×2×2 mesh through Γ. Electrons that spread over more than a quarter of the atoms are the band's, and give no value. Atoms' charges and spins, lengths and harmonic wavenumbers are r²SCAN's, the last with all but the defect's own atoms held. A free energy adds the ideal gases, those atoms' modes and an O₂'s spin states, less the chosen O's three modes for each O of the film that those atoms include or replace, and no other change in the film's vibrations or edges. To see whether the glass itself had relaxed, each of r²SCAN's forms was undone and relaxed, which can miss a gain. A form one hop away wasn't, and may include one. It's the end of a hop that was recorded, and others may end lower. In, Ga and Zn count as bonded to O, F or N within 2.65, 2.35 and 2.5 Å, and to Cl within 0.35 more. Two anions are bonded within 2.1 Å, or 2.3 with Cl. A metal's count of O leaves out an added O₂. Its bond to O is broken or made if it passes that length by 0.15 Å on both sides. Coordinates are in Å from the middle of the defect's anions, or from the O that has most of a lone hole, as are a form's distances to the chosen site and to other forms. The film's change leaves out any atom that is added or taken out, with its bonds.", "film's_making": "The film is modelled by 8 cubic, periodic and stoichiometric cells of 174 atoms, with no surface and no hydrogen of their own. A learned potential cooled each from a melt, at 10 K/ps from 1,900 to 700 K, at no pressure. r²SCAN relaxed the cells to zero pressure, though a cube keeps a shear stress of about 1 GPa, and aged them: it put a vacancy (neutral, and +2) or a proton at each O, or a hydride beside each metal atom, relaxed, undid that and relaxed again, and kept any form that was over 0.04 eV lower with no O–O or metal–metal bond. A wider search can still find lower ones. A sputtered or ALD film isn't made so, and its structure may differ.", "known_errors": "At 30 sites of ten such defects in three compositions, r²SCAN's search was repeated with up to twice the starts and other random shakes. Of their 55 forms, 51 kept their energy within 0.05 eV. The other four differed by 0.3 to 0.5 eV (20 to 35% of r²SCAN's mean gap), two each way, so a search can miss a lower form. In cells four times as large, relaxed again in r²SCAN at the lower cutoff and with no new search, 55 formation energies moved by 0.13 eV, and 39 levels by 0.12 (root mean squares; both about 9% of that gap). Those of charged added O, of two holes and of two trapped electrons moved by up to 0.5. At the same structures, 16 r²SCAN levels differed in VASP by 0.04 eV, and 47 formation energies by 0.08 (root mean squares; 3 and 6% of that gap).", "lab_check": "No energy or level of this defect in an amorphous film was compared with a measurement, so those and their trends with composition are unchecked. In crystals, the enthalpies of making ZnCl₂, GaCl₃ and InCl₃ from their metals' oxides and Cl₂, with O₂ given off, were compared with measured ones, at 298 K and with r²SCAN's harmonic modes. HSE06's were 0.06 eV off for each Cl (a root mean square; 25% of these small enthalpies), within our bar of 0.2 eV, r²SCAN's 28%, DD-PBE0's 24% and HISS's 9%. HSE06's changes between metals were off by 12% of the measured changes, within our bar of 50%. None has dispersion, which would lower these open crystals, so errors may cancel there. HSE06's gap of amorphous InGaZnO₄ is 21% under measured ones, and DD-PBE0's and HISS's are 8 to 9% over.", "cell": {"atoms": "In36 Ga24 Zn12 O102", "side_Å": 13.08, "film's_density_g/cm³": 6.15}, "site": "cell 8, site 126, an O that was chosen at random, apart from its cell's others", "cell's_gap_eV": {"r²SCAN": 1.42, "HSE06": 2.54, "DD-PBE0": 3.39, "HISS": 3.45, "HSE06, relaxed": 2.6}, "calculated_static_permittivity_in_the_correction": 14.0, "charges": [{"charge": "−1", "starting_structures": "45", "it_is": "a chloride ion", "its_anions": [{"atom": "Cl", "its_metals_(and_how_many_O_each_has)": "In at 2.60 Å (5 O), In at 2.69 Å (5 O)", "Bader_charge_e": -0.69}], "from_the_chosen_site_Å": 5.39, "film's_change": {"furthest_move": "O by 2.22 Å", "move_over_0.5_Å": "6 O, 4 In, 2 Ga and 2 Zn", "bonds_broken": "8 In–O, 1 Ga–O and 1 Zn–O", "bonds_made": "6 In–O, 2 Ga–O and 2 Zn–O"}, "atoms_within_3.5_Å_xyz": "Cl 0.00 0.00 0.00; In -1.54 1.48 1.49; In -2.26 0.45 -1.38; O -1.70 2.51 -0.62; O -3.12 0.38 0.53; O 2.63 -1.82 0.11; O -1.75 -1.40 -2.36; Ga 1.51 -2.53 1.39; O -0.83 1.10 -2.96; O 1.97 -0.73 -2.53; O 1.06 -1.41 2.78; O 2.87 1.64 -0.13; In -0.03 2.75 -1.90; O 0.05 2.15 2.61; In 0.09 -0.90 -3.33", "its_own_atoms'_wavenumbers_cm⁻¹": [235, 171, 105], "formation_energy_eV": {"r²SCAN": -1.08, "HSE06": -0.97, "DD-PBE0": -1.39, "HISS": -1.58, "HSE06, relaxed": -1.04}, "of_which_the_images'_correction_in_r²SCAN_eV": 0.03, "to_add_for_a_free_energy_eV": {"against": "1 bar of Cl₂"}}], "notes": ["At charge −1, this is the form into which it settled while its hops were searched, 1.03 eV under the first search's lowest in r²SCAN.", "At charge −1, the film doesn't go back once the defect is undone, but in r²SCAN stays 0.46 eV over where it began."], "note_on_the_runs": "A run of rough relaxations has up to four, with the time of all and the steps of the longest.", "run_times": ["rough r²SCAN relaxations of a search, in our DFT code, 17 runs (174 to 175 atoms): 308 to 1,038 s each on 4 vCPUs (AMD EPYC, AMD EPYC 9755, Intel Xeon).", "relaxations with a learned potential, and not DFT (175 atoms): 6 s on one shared H100.", "r²SCAN relaxation and single point, in our DFT code, 5 runs (174 to 175 atoms): 251 to 797 s each on 8 vCPUs (AMD EPYC 9755, Intel Xeon).", "single points in HSE06, DD-PBE0, HISS, with the search for lower states, in our DFT code, 3 runs (174 to 175 atoms): 41 to 56 s each on one H100.", "HSE06 relaxation and single point, in our DFT code, 3 runs (174 to 175 atoms): 24 to 28 s each on one H100.", "r²SCAN force constants by finite differences, in our DFT code, 3 runs (174 to 175 atoms): 309 to 767 s each on 8 vCPUs (Intel Xeon, Intel Xeon 6975P-C).", "the molecule Cl₂ in each method, with its modes, in our DFT code (2 atoms): 168 s on 8 vCPUs (AMD EPYC).", "single points in r²SCAN, HSE06, DD-PBE0, HISS, with the search for lower states, in our DFT code (174 atoms): 135 s on one H100.", "single points in HSE06, with the search for lower states, in our DFT code (174 atoms): 41 s on one H100."]}